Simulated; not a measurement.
{"title": "The residual resistivity of CuAl2 (θ phase) with P on sites of Al, 11.9 for each 100 of all its sites, which is 18% of its Al sites", "composition, at.%": {"Cu": 33.3, "Al": 54.8, "P": 11.9}, "the perfect crystal": "CuAl2 (θ phase), I4/mcm (140)", "series": ["The residual resistivity of CuAl2 (θ phase) with P on sites of Al", "The residual resistivity of CuAl2 (θ phase) with defects, about 12 for each 100 of all the crystal's sites", "The residual resistivity of aluminides with P on sites of Al, about 12 for each 100 of all the crystal's sites"], "method": "The Kubo–Greenwood formula, summed by our own script on the levels and velocities of plane-wave PAW DFT in VASP 6.6.1, in r²SCAN, PBEsol and LDA, all on structures that PBEsol relaxed at 400 eV on 2×2×2 k-points. Each method has one self-consistent run on each cell, on 8 other inequivalent k-points, at 400 eV, with a Gaussian smearing of 0.1 eV and the PBE PAW datasets Al, P and Cu. The runs have no spin, and no moments were tried. A periodic cell conducts perfectly by itself, so each one's conductivity, as a mean over directions, was summed with an added scattering rate η of 0.1 to 0.5 eV (a Lorentzian's half width), and fitted to 1/(ρ + aη) + cη. The result is the cells' mean ρ, and the extrapolation is our own. The atoms are at rest, so it leaves out phonons, as well as grain boundaries, surfaces, spin–orbit coupling and localisation beyond the cell.", "structures found by": "Three supercells of different shapes each had 70 Cu and 140 Al sites. In each, 25 random Al atoms were replaced by P. Each cell was shaken and relaxed on the learned potential PET-MAD, and PBEsol then relaxed its atoms and its cell. The disorder is frozen in, and wasn't annealed. We didn't calculate whether the crystal would hold so much, or would hold it in this form, so a real film may instead have other defects, clusters or a second phase.", "our tests": "We compared about 680 of our results with about 3 defects for each 100 sites, in PBEsol, with the dilute limit by another method and program, which they needn't match exactly. In hosts with ample carriers, about 530 defects with no spin gave a median of 0.99 times that limit, with four fifths between 0.78 and 1.22 times, and all between 0.3 and 2.5. Another 70 weak scatterers, whose limit is under 5 µΩ·cm, gave 0.8 to 2.3 times, and 34 that were run with spin 0.2 to 1.9. In semimetals and other hosts with few carriers, 46 gave 0.1 to 3.3 times. That leaves out the cases that we call unresolved and ten whose guests lay in another place, and no larger amount was compared. The functionals share these errors, so their spread is no bound on them.", "lab check": "This method narrowly passed its lab check on crystals. r²SCAN (or PBEsol, for three with moments) was off by a factor of 1.32 on average, where our limit for passing is 1.35, against the measured residual resistivities of 21 crystals with 2 to 26% of vacancies or solutes. It gave 0.6 to 1.3 times the measured value, but 3.5 times for one nitride whose perfect crystal is unstable. It put in the right order all ten pairs that differ only in amount, and whose measured values differ by over 20%. None had interstitials or exchanged atoms, and none was of NiAl, TiN, Ru, Mo, Rh or Ir.", "doubts": ["Some of these results are doubtful; see the notes after them."], "results": {"r²SCAN": {"the residual resistivity, in µΩ·cm": 67.3, "the same from each cell alone, µΩ·cm": [58.3, 64.5, 79.2], "the same from η of 0.2 to 0.6 eV, µΩ·cm": 68.8, "the same for the perfect crystal, which should give zero, µΩ·cm": 0.8, "states at the Fermi level, per eV and atom": 0.27, "the perfect crystal's states there": 0.29}, "PBEsol": {"the residual resistivity, in µΩ·cm": 61.1, "the same from each cell alone, µΩ·cm": [53.6, 58.6, 71.1], "the same from η of 0.2 to 0.6 eV, µΩ·cm": 62.7, "the same for the perfect crystal, which should give zero, µΩ·cm": 0.7, "states at the Fermi level, per eV and atom": 0.29, "the perfect crystal's states there": 0.31}, "LDA": {"the residual resistivity, in µΩ·cm": 60.2, "the same from each cell alone, µΩ·cm": [53.0, 57.9, 69.8], "the same from η of 0.2 to 0.6 eV, µΩ·cm": 62.0, "the same for the perfect crystal, which should give zero, µΩ·cm": 0.7, "states at the Fermi level, per eV and atom": 0.29, "the perfect crystal's states there": 0.31}}, "the methods' range, as % of their mean": 11, "the resistivity over the number of defects for each 100 of all the sites, µΩ·cm": {"r²SCAN": 5.7, "PBEsol": 5.1, "LDA": 5.1}, "each element's rough share of the states at the Fermi level within the atoms' spheres, in r²SCAN, %": {"Cu": 52, "Al": 34, "P": 14}, "the relaxed cells, in PBEsol": {"density, g/cm³": 4.58, "the perfect crystal's density, g/cm³": 4.49, "swelling over the perfect crystal with as many sites, % by volume (unsure by 0.5 points or more)": -0.7, "the largest principal strain of any cell against the perfect crystal, at equal volumes, % (unsure by up to 2 points)": 1.8, "rms move of the atoms from their sites, Å": 0.25, "shortest and typical distance from an atom of the first element to the nearest of the second, Å": {"P–P": [2.29, 3.27], "P–Cu": [2.2, 2.38], "P–Al": [2.36, 2.47], "Cu–Cu": [2.38, 2.44], "Cu–Al": [2.38, 2.5], "Al–Al": [2.62, 2.71]}}, "the first cell": {"vectors, Å": [[-11.852, -5.958, 4.896], [-5.883, 11.834, -4.89], [-2.986, -8.914, -12.272]], "atoms, Å": [["Al", -16.73, -2.05, -9.85], ["Al", -15.73, -6.98, -7.34], ["Al", -15.92, -4.88, -9.88], ["Al", -16.85, -3.85, -7.22], ["Al", -13.87, 0.77, -12.26], ["Al", -12.58, -3.76, -9.8], ["Al", -12.69, -2.11, -12.31], ["Al", -13.8, -0.98, -9.67], ["Al", -9.84, -1.03, -12.28], ["Al", -9.72, 0.79, -14.75], ["Al", -10.84, 1.89, -12.21], ["Al", -12.82, -9.93, -4.85], ["Al", -12.66, -8.12, -7.28], ["Al", -13.88, -7.01, -4.88], ["Al", -9.89, -6.84, -7.35], ["Al", -9.93, -4.97, -9.85], ["Al", -10.87, -4.01, -7.35], ["Al", -7.96, 0.89, -12.25], ["Al", -6.9, -3.99, -9.85], ["Al", -6.83, -2.03, -12.26], ["Al", -7.87, -0.95, -9.91], ["Al", -7.97, -4.95, -7.41], ["Al", -12.78, 1.9, -9.85], ["Al", -6.99, -7.98, -7.25], ["Al", -7.97, -6.9, -4.89], ["Al", -4.98, -2.08, -9.81], ["Al", -3.97, -5.02, -9.78], ["Al", -5.0, -3.94, -7.39], ["Al", -10.95, -7.94, -4.86], ["Al", -15.7, -1.02, -7.38], ["Al", -15.76, 0.86, -9.76], ["Al", -16.77, 1.95, -7.4], ["Al", -13.74, 0.91, -7.42], ["Al", -12.72, -2.12, -7.29], ["Al", -10.91, 3.81, -9.73], ["Al", -9.76, 0.98, -9.9], ["Al", -10.88, 1.99, -7.46], ["Al", -1.97, -4.97, -7.35], ["Al", -6.86, 1.97, -9.81], ["Al", -7.78, 4.86, -9.68], ["Al", -9.83, -6.92, -2.45], ["Al", -9.82, -5.02, -4.97], ["Al", -10.84, -4.02, -2.29], ["Al", -8.05, 0.78, -7.42], ["Al", -6.93, -3.93, -4.93], ["Al", -6.86, -2.05, -7.4], ["Al", -7.92, -1.01, -4.93], ["Al", -16.8, -2.05, -4.88], ["Al", -3.92, -1.02, -7.35], ["Al", -15.75, -5.07, -4.85], ["Al", -5.01, -2.02, -4.92], ["Al", -9.78, 4.92, -7.37], ["Al", -3.99, -4.95, -4.83], ["Al", -4.94, -4.01, -2.49], ["Al", -13.87, -5.06, -2.42], ["Al", -12.81, -7.97, -2.52], ["Al", -2.05, -0.93, -4.95], ["Al", -16.92, 3.69, -4.95], ["Al", -15.68, -0.91, -2.39], ["Al", -15.6, 0.84, -4.9], ["Al", -16.76, 1.97, -2.45], ["Al", -7.97, -4.99, -2.45], ["Al", -12.62, 2.1, -4.93], ["Al", -12.81, 3.88, -7.39], ["Al", -13.86, 4.95, -4.92], ["Al", -13.79, 1.01, -2.37], ["Al", -12.78, -3.91, 0.0], ["Al", -12.89, -1.96, -2.27], ["Al", -13.78, -0.93, 0.09], ["Al", -9.67, -0.82, -2.46], ["Al", -9.8, 0.88, -4.89], ["Al", -10.88, 2.0, -2.46], ["Al", -7.88, 6.86, -7.38], ["Al", -6.78, 2.13, -4.86], ["Al", -6.74, 3.79, -7.33], ["Al", -7.95, 4.99, -5.01], ["Al", -10.87, -1.99, -0.03], ["Al", -15.69, 4.97, -2.69], ["Al", -9.81, -4.96, 0.04], ["Al", -10.89, -3.94, 2.42], ["Al", -6.86, -3.95, 0.0], ["Al", -6.89, -2.08, -2.6], ["Al", -7.86, -0.93, -0.01], ["Al", -3.81, -0.88, -2.61], ["Al", -3.95, 0.93, -4.9], ["Al", -5.04, 2.12, -2.36], ["Al", -1.91, 0.98, -2.43], ["Al", -6.81, 7.94, -4.91], ["Al", -0.98, -2.0, -2.43], ["Al", -2.17, -0.83, -0.01], ["Al", -13.66, 7.12, -2.39], ["Al", -12.83, 2.04, 0.04], ["Al", -12.77, 3.85, -2.54], ["Al", -9.92, 4.88, -2.38], ["Al", -9.78, 6.86, -4.86], ["Al", -10.8, 7.87, -2.46], ["Al", -9.79, 0.97, -0.02], ["Al", -13.91, -6.89, -9.83], ["Al", -7.96, 6.83, -2.5], ["Al", -6.87, 2.04, 0.11], ["Al", -10.8, -4.05, -12.52], ["Al", -3.78, 4.97, -2.43], ["Al", -15.72, 0.87, 0.03], ["Al", -11.03, -7.98, -9.87], ["Al", -9.77, -10.94, -9.82], ["Al", -7.91, -4.99, -12.28], ["Al", -6.88, -9.85, -9.81], ["Al", -8.06, -6.85, -9.77], ["Al", -16.73, -7.98, -9.76], ["Al", -12.8, -2.03, 2.41], ["Al", -4.99, -3.96, -12.27], ["Al", -14.12, -11.18, -7.37], ["Al", -18.7, -3.9, -9.9], ["Al", -18.68, -2.02, -12.27], ["Al", -13.93, -12.87, -4.99], ["P", -5.27, -8.16, -9.04], ["P", -14.08, -5.28, -7.95], ["P", -10.82, -2.03, -9.94], ["P", -9.47, 5.23, -11.46], ["P", -12.95, -4.07, -4.77], ["P", -13.84, -0.78, -5.38], ["P", -9.74, -0.87, -6.89], ["P", -18.67, -2.28, -7.85], ["P", -11.38, -2.45, -4.12], ["P", -5.04, 1.94, -7.52], ["P", -18.7, 1.91, -4.89], ["P", -10.85, 3.91, -5.0], ["P", -7.77, 0.71, -2.07], ["P", -4.93, 3.94, -5.02], ["P", -14.11, 5.25, -0.83], ["P", -5.19, -2.29, -0.68], ["P", -14.24, -5.06, -11.76], ["P", -12.76, -9.74, -10.02], ["P", -6.92, 3.81, -2.7], ["P", -16.96, 3.81, -0.19], ["P", -7.92, -0.9, -14.45], ["P", -15.59, -1.05, -12.06], ["P", -10.92, -9.87, -7.33], ["P", -3.98, 0.83, 0.2], ["P", -3.94, -7.06, -12.24], ["Cu", -17.75, -5.94, -8.58], ["Cu", -5.85, 0.01, -11.05], ["Cu", -14.65, -2.92, -10.95], ["Cu", -14.75, -3.11, -8.47], ["Cu", -11.82, -0.05, -13.5], ["Cu", -11.83, -0.08, -11.03], ["Cu", -14.79, -9.03, -6.17], ["Cu", -14.84, -8.99, -3.67], ["Cu", -11.93, -5.98, -8.62], ["Cu", -11.99, -5.91, -6.14], ["Cu", -8.89, -3.0, -11.11], ["Cu", -8.99, -2.85, -8.66], ["Cu", -9.0, -8.98, -6.15], ["Cu", -14.78, 2.89, -8.61], ["Cu", -5.99, -6.0, -8.61], ["Cu", -5.91, -5.96, -6.13], ["Cu", -17.78, -0.15, -8.56], ["Cu", -17.67, 0.01, -6.1], ["Cu", -14.73, -2.94, -5.99], ["Cu", -14.86, -3.03, -3.57], ["Cu", -11.6, -0.22, -8.61], ["Cu", -11.77, 0.02, -6.17], ["Cu", -8.79, 3.03, -11.11], ["Cu", -8.83, 2.9, -8.58], ["Cu", -11.85, -5.92, -3.67], ["Cu", -11.85, -5.99, -1.22], ["Cu", -8.9, -2.96, -6.2], ["Cu", -9.03, -2.96, -3.71], ["Cu", -5.94, -0.03, -8.57], ["Cu", -5.95, 0.04, -6.13], ["Cu", -5.96, -5.95, -3.66], ["Cu", -11.78, 5.86, -6.11], ["Cu", -2.92, -3.01, -6.12], ["Cu", -2.95, -2.98, -3.71], ["Cu", -5.82, 5.89, -8.57], ["Cu", -5.9, 5.94, -6.12], ["Cu", -14.76, 2.89, -6.14], ["Cu", -14.78, 2.89, -3.71], ["Cu", -14.87, -3.0, -1.18], ["Cu", -2.99, 2.93, -3.66], ["Cu", -11.87, -0.1, -3.71], ["Cu", -11.77, 0.04, -1.22], ["Cu", -8.8, 2.87, -6.17], ["Cu", -8.96, 3.02, -3.8], ["Cu", -11.86, -5.99, 1.19], ["Cu", -11.77, -5.99, 3.64], ["Cu", -8.83, -2.95, -1.23], ["Cu", -8.86, -2.88, 1.24], ["Cu", -5.98, 0.1, -3.62], ["Cu", -5.72, -0.04, -1.14], ["Cu", -8.87, 8.89, -6.12], ["Cu", -8.78, 8.92, -3.68], ["Cu", -14.87, 3.06, -1.14], ["Cu", -17.97, -6.07, -10.97], ["Cu", -11.82, 5.89, -3.67], ["Cu", -11.86, 5.85, -1.11], ["Cu", -11.78, 0.03, 1.25], ["Cu", -14.66, -9.02, -8.59], ["Cu", -8.7, 2.82, -1.42], ["Cu", -12.02, -5.83, -11.2], ["Cu", -5.93, 5.74, -3.71], ["Cu", -8.8, -2.95, -13.59], ["Cu", -11.96, -11.67, -8.62], ["Cu", -11.85, -11.86, -6.2], ["Cu", -8.92, -8.89, -10.95], ["Cu", -8.97, -8.95, -8.54], ["Cu", -2.92, 2.91, -1.22], ["Cu", -5.92, -6.15, -11.07], ["Cu", -8.86, 2.84, -16.03], ["Cu", -8.95, 2.86, -13.59]]}, "notes_on_the_results": {"doubts": ["In the relaxation up to 15 of a cell's atoms on sites moved by over 0.6 Å, so many of its defects may have changed their form, and the name says only how they began.", "A relaxation stopped early, with forces of up to 0.26 eV/Å and pressures of up to 0.4 GPa."]}, "run_times": ["relaxations with the learned potential PET-MAD, and not DFT, 4 runs (210 atoms): 43 to 189 s each on 4 vCPUs (AMD EPYC).", "PBEsol relaxation, in VASP, 9 runs (210 atoms): 405 to 4,979 s each on 32 vCPUs (AMD EPYC, Intel Xeon).", "r²SCAN single point with optical matrix elements, in VASP, 6 runs (210 atoms): 1,344 to 2,948 s each on 32 vCPUs (AMD EPYC, Intel Xeon).", "PBEsol single point with optical matrix elements, in VASP, 6 runs (210 atoms): 1,312 to 2,133 s each on 32 vCPUs (AMD EPYC, Intel Xeon).", "LDA single point with optical matrix elements, in VASP, 6 runs (210 atoms): 1,351 to 2,627 s each on 32 vCPUs (AMD EPYC, Intel Xeon)."]}